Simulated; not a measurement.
{"formula": "Zr6O11", "space_group": "Pmm2", "property": "refractive index and optical absorption", "method": {"name": "r²SCAN by independent particles, moved to HSE06's gap, without excitons, local fields, phonons or spin–orbit coupling", "program": "dft", "known_error": "In our tests on 54 crystals with direct gaps over 1.2 eV, it missed the refractive index measured below the gap by 3% on average, while Abbe numbers were about a quarter too high, and absorption near the edge was often only half the measured."}, "notes": ["The onsets share the error of HSE06's gap. In our tests on 150 semiconductors to which it gave 1 to 4 eV, HSE06 missed the measured gap by 0.3 eV on average, and was up to about 1 eV too narrow in ionic ones.", "Coordinates of k are in the reciprocal axes of the conventional cell."], "caution": "The crystal's structure or ground state is in some doubt; see the notes after the results.", "structure": {"cell": {"a": 3.587, "b": 3.604, "c": 15.612}, "sites": [["Zr", "1a", 0, 0, 0], ["Zr", "1a", 0, 0, 0.3313], ["Zr", "1a", 0, 0, 0.6645], ["Zr", "1d", 0.5, 0.5, 0.1665], ["Zr", "1d", 0.5, 0.5, 0.4969], ["Zr", "1d", 0.5, 0.5, 0.8319], ["O", "1b", 0, 0.5, 0.0655], ["O", "1b", 0, 0.5, 0.2337], ["O", "1b", 0, 0.5, 0.3972], ["O", "1b", 0, 0.5, 0.5641], ["O", "1b", 0, 0.5, 0.7311], ["O", "1b", 0, 0.5, 0.8984], ["O", "1c", 0.5, 0, 0.1046], ["O", "1c", 0.5, 0, 0.4311], ["O", "1c", 0.5, 0, 0.5989], ["O", "1c", 0.5, 0, 0.7669], ["O", "1c", 0.5, 0, 0.9351]], "relaxed_in": "r²SCAN", "starting_structure": "a calculated one from the Alexandria database"}, "values": {"refractive_index_at_long_wavelengths": 2.46, "electronic_permittivity": 6.04, "refractive_index_at_589_nm": 2.82, "refractive_index_at_589_nm_by_polarisation": {"along a": 3.24, "along b": 2.63, "along c": 2.6}, "birefringence_at_long_wavelengths": 0.245, "birefringence_at_589_nm": 0.642, "abbe_number": null, "onset_of_direct_absorption_at_1_per_μm_eV": 1.67, "onset_above_band_gap_eV": 0.51, "onset_of_direct_absorption_at_10_per_μm_eV": 2.08, "direct_absorption_at_589_nm_per_μm": 11, "efficiency_of_an_ideal_solar_cell_0.5_μm_thick_by_direct_absorption_percent": 18.2}, "ground_state": {"method": "r²SCAN", "program": "dft", "energy_above_hull_meV_per_atom": 82, "magnetic_order": "none"}, "notes_on_the_results": {"notes": ["Every transition is moved up by 0.58 eV, which makes the least direct gap 1.67 eV, as in HSE06. The band gap in HSE06 is 1.16 eV, and without phonons nothing is absorbed between the two.", "The transition across r²SCAN's least direct gap, at a point near k = (0.5, 0.26, 0), is weak: its Kane energy 2|p|²/m is 0.39 eV, as a mean over polarisations (0.00 along a, 1.2 along b and 0.00 along c). No transition at that point up to 3.0 eV higher has a mean Kane energy of 1 eV.", "Some polarisation reaches 1 per μm at 1.67 eV, and at 2.07 eV all of them do, a spread of 0.40 eV. By axis, it is first reached at 2.02 eV along a, 1.67 eV along b and 2.07 eV along c.", "Up to 9 eV, the mean ε₂, smoothed, has peaks of 3.3 at 2.2 eV, 3.5 at 4.4 eV and 6.1 at 7.1 eV.", "Light of 589 nm lies above the direct gap, so the index there is the real part of a complex one, which we haven't tested and which can change fast with the wavelength. The mean index doesn't rise from 656 nm to 486, where it is 2.67 and 2.22, so it has no Abbe number.", "Sunlight (AM1.5G) offers 41.9 mA/cm² above the band gap of 1.16 eV, of which a film 500 nm thick on a mirror, with no reflection at its front, absorbs 23.2 by direct transitions. With only the radiative loss of a perfect absorber with that gap, a film's efficiency would be 18.2%. With so indirect a gap a real film also absorbs with a phonon's help, as silicon does, and could be far more efficient.", "The remaining notes are on the crystal's structure and ground state.", "Learned potentials relaxed some other structures of this formula and put them higher, and DFT didn't calculate them, so one may still be lower.", "At its size, the gap in r²SCAN is typically 20 to 40% too narrow, by our tests, and can be under half the real one."]}, "run_times": {"this_property": ["HSE06 single point with band energies (17 atoms, 98 k-points, bands at 9 k-points): 53 s on 16 vCPUs (AMD EPYC).", "r²SCAN single point with independent-particle optics, 2 runs (17 atoms, 180 k-points): 34 s (1 k-point for the optics, 52 empty bands) and 16 min (77 empty bands) on 4 vCPUs (AMD EPYC).", "Together these used 79 vCPU-minutes."]}}